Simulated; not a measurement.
{"formula": "Mg2GeS4", "space_group": "Pnma", "property": "point defect", "of": {"defect": "Ge vacancy"}, "method": {"name": "r²SCAN supercell at one k-point, searched from several starting structures in PBEsol, corrected for its size, and set against HSE06's band edges", "program": "VASP 6.6.1, with our DFT code for the band edges and the permittivity, and pydefect 0.10.1 for the correction", "known_error": "This sort of defect wasn't checked systematically, but donors' levels deeper than 0.1 eV were 0.4 eV from measured ones on average, and anion vacancies' 0.6 eV, and localised holes were up to 0.8 eV too deep; formation energies were 0.5 eV off for Schottky and Frenkel pairs, nearly all in halides, and a like calculation of neutral oxygen vacancies was 0.8 eV off."}, "notes": ["Charges from +4 to −4 were calculated, in a supercell of 56 atoms whose images lie 9.6 Å apart. There, at one mean-value k-point, away from Γ, VASP relaxed 63 defect structures with PBEsol, and then, with r²SCAN, the best at each charge that the defect held. A relaxation stops, often at its first step in the second functional, once it is predicted to gain under 4 meV more in the first or 8 meV in the second, and that gain is counted. One that runs out of steps may have up to 50 meV left. The size correction (after Kumagai and Oba) uses a static permittivity of 8.8 to 10.0 by axis.", "At a charge of −2 or above, the vacancy's holes can bond the anions around it in many ways. So further starting structures brought those anions together, or moved one towards the empty site. The most promising new structures, if any, were also relaxed in r²SCAN, and count where it finds them clearly lower. A still lower one isn't ruled out.", "The remaining notes are on the crystal's structure and ground state.", "The gap in r²SCAN is typically 20 to 30% too narrow, by our tests."], "caution": "Some of these results are doubtful; see the notes after them.", "values": {"host_band_gap_eV": 3.5, "stable_charges": [2, 1, 0, -3, -4], "further_charges_may_be_stable": true, "transition_levels": [{"charges": "+2/+1", "above_valence_band_eV": 1.38, "below_conduction_band_eV": 2.11}, {"charges": "+1/0", "above_valence_band_eV": 1.64, "below_conduction_band_eV": 1.86}, {"charges": "0/-3", "above_valence_band_eV": null, "below_conduction_band_eV": null}, {"charges": "-3/-4", "above_valence_band_eV": 3.07, "below_conduction_band_eV": 0.43, "kind": "hole localised at the defect"}], "formation_energy_with_fermi_level_at_valence_band_top_eV": {"+3": -0.2, "+2": -0.66, "+1": 0.72, "0": 2.36, "-1": 5.33, "-2": 7.54, "-3": 10.03, "-4": 13.1}, "formation_energy_with_fermi_level_in_mid_gap_eV": 2.36, "growth_for_these_energies": {"favours_the_defect": "most", "chemical_potentials_from_elements_at_0_K_eV": {"Ge": -1.47}, "in_equilibrium_with": ["elemental S", "solid MgS from the Materials Project"]}, "opposite_growth": {"chemical_potentials_from_elements_at_0_K_eV": {"Ge": 0.0}, "in_equilibrium_with": ["elemental Ge"], "adds_to_formation_energy_eV": 1.47}, "unpaired_electrons": {"+2": 0, "+1": 1, "0": 0, "-3": 1, "-4": 0}, "capture_of_a_carrier": {"charge_before": 1, "captures": "electron", "zero_phonon_line_eV": 1.86, "relaxation_energy_eV": 0.89, "mean_phonon_energy_meV": 31, "huang_rhys_factor": 29.0, "classical_barrier_to_nonradiative_capture_eV": 0.26, "emission_peak_if_radiative_eV": 0.97, "emission_width_at_300_K_eV": 0.53}}, "structure": {"cell": {"a": 12.83, "b": 7.463, "c": 6.024}, "sites": [["Mg", "4a", 0, 0, 0], ["Mg", "4c", 0.2307, 0.25, 0.4957], ["Ge", "4c", 0.4107, 0.25, 0.913], ["S", "4c", 0.0685, 0.25, 0.744], ["S", "4c", 0.4075, 0.25, 0.2763], ["S", "8d", 0.167, 0.5179, 0.2492]], "relaxed_in": "r²SCAN", "starting_structure": "a calculated one from the Materials Project"}, "ground_state": {"method": "r²SCAN", "program": "our DFT code", "energy_above_hull_meV_per_atom": 0, "magnetic_order": "none"}, "notes_on_the_results": {"notes": ["Aligned by the mean electrostatic potential, HSE06's valence-band top lies 0.46 eV below r²SCAN's, and its conduction-band bottom 0.24 eV above r²SCAN's, whose gap is 2.80 eV with the supercell's settings. Unless it is said below, a deep level stays put while those edges move, so its depth changes by that edge's shift.", "The level (0/−3) isn't settled, since if the localised hole comes out too deep, it comes out too near the valence band. The crossing (0/−4) doesn't depend on that, and lies 2.68 eV above the valence-band top. At the level (−3/−4) the hole is localised on a single S (one with 3 Mg neighbours). Its energy is taken from the orbital that it empties, in the distorted cell with that orbital filled, since r²SCAN would spread it out, and moves with the valence-band top from r²SCAN to HSE06.", "At a charge of −4, its 4 nearest S (at first 2.19 to 2.23 Å away) move by up to 0.3 Å outwards. At a charge of 0, one S atom nearby moves 2.1 Å, into the empty site, and then has 2 S at 2.08 Å. At a charge of +1, with one unpaired electron and 91% of the atoms' spin on two S, one S atom nearby moves 2.1 Å, into the empty site, and then has 2 S at 2.06 Å. At a charge of +2, one S atom nearby moves 2.3 Å, into the empty site, and then has 3 S at 2.08 Å. At a charge of −3 the defect has the localised hole. 68% of its orbital is on one S, with 15% on another S nearby. The first S's 3 bonds to Mg, of 2.34 to 2.41 Å, lengthen by between 0.08 and 0.11 Å. The S moves 0.24 Å relative to those neighbours.", "At a charge of −2 it or the atoms near it can rearrange, but the best such structure that was found misses being stable by 0.07 eV where it comes nearest: its 4 nearest S (at first 2.19 to 2.23 Å away) move by up to 0.3 Å outwards and 0.6 Å inwards, and two S have formed a bond of 2.13 Å.", "At a charge of +1 the defect can capture an electron from the conduction-band bottom, which frees 1.86 eV. The atoms then move, by 3.4 amu^½ Å in mass-weighted distance, and give 0.89 eV to phonons, so the emission peaks at 0.97 eV. Of that relaxation, 0.17 eV is the correction for the cell's size, mostly for the ions' polarisation beyond it. The motion and its forces are only those within the cell. By the forces that set off that motion, the phonons' mean energy is 31 meV, and so the Huang–Rhys factor is 29. That makes the band 0.39 eV wide at half its height in the cold, and 0.53 eV at 300 K. The two states' parabolas cross 0.26 eV up, which is the classical barrier to capture without light. Any error in HSE06's gap passes into these energies. Stiff modes rule the phonons' mean energy, so the Huang–Rhys factor is a lower bound. The electron is taken from its band's edge, though by this method it first traps itself in this crystal, by perhaps 0.16 eV, which would lower the zero-phonon line by as much. In our tests in GaN, this method's emission peaks were 0.15 to 0.9 eV too low.", "With the Fermi level at the conduction-band bottom, Mg on Ge's site and a distant vacancy of Mg together cost 2.9 eV less, so there this vacancy may turn into such a pair.", "These numbers aren't settled, and are only for information. Counted from the valence-band top, the runs put the level (0/−3) at 2.56 eV.", "With the Fermi level less than 0.33 eV above the valence-band top, or less than 0.22 eV below the conduction-band bottom, its energy is below zero, so it would form until it had pushed the Fermi level back.", "The size correction reaches 3.6 eV, so the energy at a charge of −4 is less sure. At a charge of +2 it has in effect become S on Ge's site beside a vacancy of S. No barrier to that change was calculated, so a plain vacancy may persist, with other levels. Only the nearest neighbours are listed, so longer bonds may be left out. HSE06 often makes so wide a gap too narrow, by a few tenths of an eV or, in the widest, by over 2 eV, so levels may lie further from one edge or both than is given, and one just inside the true gap may be missed. The edges' error also passes into the formation energies of charged states, and of those with a shallow or localised carrier."]}, "run_times": {"this_property": ["Our DFT code, r²SCAN single point (28 atoms, 18 k-points): 12 s on 4 vCPUs (AMD EPYC).", "Our DFT code, HSE06 single point with band energies (28 atoms, 18 k-points, bands at 1 k-point): 98 s on 32 vCPUs (AMD EPYC).", "Our DFT code, r²SCAN single point with band energies (28 atoms, 32 k-points, bands at 4 k-points): 22 s on 4 vCPUs (AMD EPYC).", "Our DFT code, r²SCAN DFPT Γ-point phonons, permittivity and Born charges with their ground state (28 atoms, 36 k-points, further k-points of its own for the field's response): 2.9 min on 16 vCPUs (AMD EPYC).", "pydefect, finite-size charge corrections, 74 runs: 2 to 4 s each on 4 vCPUs, summing to 3.1 min.", "Its runs, timed or not, include those on the perfect crystal, and any on an element, but not those behind its hull of competing phases."]}}